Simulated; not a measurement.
{"formula": "AlN", "crystal": "AlN", "space_group": "P6_3mc", "property": "how much a point defect lowers the lattice thermal conductivity", "of": {"defect": "Au on Al's site", "site": "2b (0.3333, 0.6667, 0.0017)", "charge": -2, "unpaired_electrons": 0, "guest's_distance_from_that_site_in_r²SCAN_Å": 0.22, "masses_amu": {"Au": 197.0, "Al": 27.0}, "1e20_per_cm3_as_percent_of_the_atoms": 0.1}, "series": ["Defects on Al's site in AlN, at a charge of −2, as scatterers of heat", "Au on Al's site in AlN, at each charge, as a scatterer of heat", "Au on Al's site in different crystals, at a charge of −2, as a scatterer of heat"], "method": {"programs": "VASP 6.6.1 for the forces, phono3py 4.13 for three-phonon scattering and the Boltzmann equation, FourPhonon 1.3 for four-phonon scattering, and our own scripts for the sum over the three lowest branches, isotope scattering (by Tamura's formula), relaxations, force constants and T-matrix", "steps": ["The defect's spin and starting structure were taken from a separate search of ours in VASP, among several structures. By that search's energies in r²SCAN, set against HSE06's band edges, this is its stable charge for Fermi levels from 2.97 to 5.6 eV above the valence-band top, in a gap of 5.6 eV.", "It was relaxed in r²SCAN in supercells of 72 and 192 sites, and from r²SCAN's structure in HSE06 and in PBEsol in 72, each at that method's own lattice constants, in a uniform background charge. Since one k-point can distort a defect in the small supercell, r²SCAN relaxed it there with 3 symmetric ones, and the force that one alone then leaves was taken out of the other two methods' relaxations. Its distances and stretching constants are given for the large supercell in r²SCAN, and for the small one in the other two.", "In each of those, force constants were calculated for the guest and its first neighbours, and for any far-moved or spin-bearing atoms and their neighbours, by moves of ±0.02 Å, with symmetry used for equivalent atoms. In r²SCAN's small supercell that was done for the nearest 18 atoms, out to about the second neighbours, and every method takes the outer ones' part from there. In r²SCAN's large supercell it was also done for 2 atoms at the ends of the bonds beyond those that the strain weakens most, and every method takes their part from there. HSE06 and PBEsol take the change from the small supercell to the large one from r²SCAN. Further out, to about 9 Å, the change in the force constants comes from the defect's strain and the pure crystal's third-order constants.", "Each phonon's rate of scattering is the T-matrix's, which holds to all orders for one defect in an endless crystal (after Mingo and others, 2010). It's averaged over the defect's orientations, multiplied by the concentration, and added to the phonon's other rates. A rate that is given for a frequency is a weighted mean over the phonons within about 12% of it, each scaled to it as the fourth power (or within about 20% and as the square, for the pure crystal's). So near a sharp resonance it can be far from the rate at that very frequency. Mass and bonds interfere, so their separate parts don't add up to the whole. A resonance here is a frequency at which one scattering channel's phase shift rises through an odd multiple of π/2, where that channel scatters as strongly as it can. It may be sharp or very broad, and is counted only if the shift goes on by at least 0.1π before it falls back. The shifts are found with the crystal's spectrum smoothed over about 0.2% of its highest frequency, so a resonance that needs a sharper feature of that spectrum, such as a flat band's edge, isn't counted. In 200 tests on coarser grids of frequencies and wavevectors, 96% gave the same result within 3%. In the others the lowest resonance moved by up to 60%, or was found on only one grid.", "The pure crystal was relaxed in each method, at 0 K and with no thermal expansion. HSE06's was relaxed in r²SCAN with the hybrid's change in the forces and stress added, as found in a supercell of 72 atoms.", "Its harmonic force constants come from moving each atom by ±0.02 Å, in r²SCAN in a supercell of 192 atoms. HSE06's and PBEsol's are those, plus the method's own difference from r²SCAN in 72 atoms. Each supercell has one k-point, away from Γ, and a cutoff of 420 eV. The dipoles' long-range part has VASP's Born charges in PBEsol, and the electronic permittivity in r²SCAN from our DFT code. It's multiplied by 1.01 in HSE06 and 0.92 in PBEsol, as fitted to their distant force constants.", "Its third- and fourth-order constants were fitted to the forces in small, randomly shaken supercells, in r²SCAN and in PBEsol. HSE06 has no fit of its own. It takes r²SCAN's, with the third order multiplied by 0.99, the ratio of the two methods' cubic forces in one shaken supercell.", "The conductivity is the lattice's alone, with three-phonon, four-phonon and natural isotope scattering, and is a mean over directions unless one is named. Relaxation times were summed over a mesh of 10,625 wavevectors, except in the three lowest branches, which our own script summed over 6,000 distinct ones that crowd towards Γ. There the three- and four-phonon rates are interpolated, with the three-phonon ones near Γ calculated on meshes two and four times as fine. For longer waves than were calculated, both are taken to fall as the square of the frequency. What the full solution of the Boltzmann equation adds to the relaxation times' result was taken from a mesh of 2,025 wavevectors, and the tunnelling between branches was added."], "known_error": "This method missed our pass mark against measurements at 300 K. For 11 impurities that give few free carriers, r²SCAN's added thermal resistivity is typically off by a factor of 1.6, either way, where the mark was 1.5. The worst three are off by 2.5 to 3, and the conductivity itself typically by 22%. Of 21 pairs of their samples that differ clearly, 15 are in the right order. A twelfth impurity gave no result. It's much worse for dopants that give free carriers. For five in Si, 3C-SiC and GaN, the measured added resistivity is typically four times r²SCAN's, and can be far more, probably because the carriers' own scattering is left out. So these values aren't those of a crystal with that many free carriers. The change in the force constants is cut off beyond the nearest atoms, in every method alike. Against r²SCAN's own forces for a frozen sound wave, on ten dopants, that put the bonds' part of the scattering off by about 10% in the middle of the acoustic band, and by a typical factor of 1.5 (2.7 at worst) at the lowest frequencies tested, either way. Against published calculations of 12 defects, r²SCAN's added resistivity is within 40% for nine. For three shallow dopants it's about two to four times smaller than theirs, which we haven't explained."}, "results": {"r²SCAN": {"mean_conductivity_at_300_K_without_free_carriers_W_per_m_K": {"pure": 339, "1e17 per cm³": 337, "1e18 per cm³": 326, "1e19 per cm³": 269, "1e20 per cm³": 119, "1e21 per cm³": 25.1}, "defects_per_cm3_that_lower_it_by": {"a tenth": 3.5e+18, "half": 4.9e+19}, "with_1e20_defects_per_cm3": {"fall_at_300_K_percent": 65, "added_thermal_resistivity_at_300_K_m_K_per_kW": 5.5, "conductivity_at_300_K_with_part_of_the_scattering_W_per_m_K": {"the change of mass alone": 117, "the change of the bonds alone": 138}, "other_conductivities_W_per_m_K": {"across c, at 300 K": {"pure": 347, "with_defects": 120}, "along c, at 300 K": {"pure": 324, "with_defects": 116}, "at 200 K": {"pure": 724, "with_defects": 143}, "at 400 K": {"pure": 219, "with_defects": 99.8}, "at 600 K": {"pure": 129, "with_defects": 74.9}, "with boundaries that limit free paths to 20 nm, at 300 K": {"pure": 36.8, "with_defects": 26.8}, "with boundaries that limit free paths to 100 nm, at 300 K": {"pure": 103, "with_defects": 54.6}, "with boundaries that limit free paths to 1000 nm, at 300 K": {"pure": 227, "with_defects": 89.4}}, "below_which_half_of_the_heat_is_carried_by_relaxation_times_at_300_K": {"frequency_THz": {"pure": 5.4}, "free_path_nm": {"pure": 280}}, "mean_scattering_rates_of_phonons_at_300_K_per_ns": {"2 THz": {"by_the_defects": 310, "by_their_mass_alone": 8.9, "by_their_bonds_alone": 18, "in_the_pure_crystal": 3.2}, "3 THz": {"by_the_defects": 16, "by_their_mass_alone": 180, "by_their_bonds_alone": 7.4, "in_the_pure_crystal": 7.0}, "4 THz": {"by_the_defects": 20, "by_their_mass_alone": 510, "by_their_bonds_alone": 20, "in_the_pure_crystal": 13}, "6 THz": {"by_the_defects": 90, "by_their_mass_alone": 84, "by_their_bonds_alone": 84, "in_the_pure_crystal": 32}, "8 THz": {"by_the_defects": 160, "by_their_mass_alone": 56, "by_their_bonds_alone": 150, "in_the_pure_crystal": 63}, "12 THz": {"by_the_defects": 160, "by_their_mass_alone": 76, "by_their_bonds_alone": 150, "in_the_pure_crystal": 150}}}, "lowest_resonance": {"frequency_THz": 0.9}, "the_guest's_neighbours": [{"to": "1 N", "distance_Å": 2.21, "stretching_constant_eV_per_Å2": 4.5}, {"to": "3 N", "distance_Å": 2.27, "stretching_constant_eV_per_Å2": 4.1}], "Al's_neighbours_in_the_pure_crystal": [{"to": "3 N", "distance_Å": 1.89, "stretching_constant_eV_per_Å2": 9.0}, {"to": "1 N", "distance_Å": 1.9, "stretching_constant_eV_per_Å2": 8.2}], "principal_stiffnesses_against_moving_that_atom_alone_eV_per_Å2": {"Au": [3.5, 3.5, 8.3], "Al in the pure crystal": [20.8, 23.0, 23.0]}}, "HSE06": {"mean_conductivity_at_300_K_without_free_carriers_W_per_m_K": {"pure": 334, "1e17 per cm³": 332, "1e18 per cm³": 320, "1e19 per cm³": 263, "1e20 per cm³": 115, "1e21 per cm³": 24.8}, "defects_per_cm3_that_lower_it_by": {"a tenth": 3.3e+18, "half": 4.7e+19}, "with_1e20_defects_per_cm3": {"fall_at_300_K_percent": 66, "added_thermal_resistivity_at_300_K_m_K_per_kW": 5.7, "conductivity_at_300_K_with_part_of_the_scattering_W_per_m_K": {"the change of mass alone": 116, "the change of the bonds alone": 141}, "other_conductivities_W_per_m_K": {"across c, at 300 K": {"pure": 342, "with_defects": 116}, "along c, at 300 K": {"pure": 320, "with_defects": 113}, "at 200 K": {"pure": 712, "with_defects": 137}, "at 400 K": {"pure": 216, "with_defects": 97.1}, "at 600 K": {"pure": 127, "with_defects": 73.2}, "with boundaries that limit free paths to 20 nm, at 300 K": {"pure": 36.8, "with_defects": 27.0}, "with boundaries that limit free paths to 100 nm, at 300 K": {"pure": 102, "with_defects": 55.2}, "with boundaries that limit free paths to 1000 nm, at 300 K": {"pure": 224, "with_defects": 88.8}}, "below_which_half_of_the_heat_is_carried_by_relaxation_times_at_300_K": {"frequency_THz": {"pure": 5.3}, "free_path_nm": {"pure": 280}}, "mean_scattering_rates_of_phonons_at_300_K_per_ns": {"2 THz": {"by_the_defects": 290, "by_their_mass_alone": 9.3, "by_their_bonds_alone": 0.81, "in_the_pure_crystal": 3.3}, "3 THz": {"by_the_defects": 18, "by_their_mass_alone": 200, "by_their_bonds_alone": 250, "in_the_pure_crystal": 7.1}, "4 THz": {"by_the_defects": 21, "by_their_mass_alone": 490, "by_their_bonds_alone": 24, "in_the_pure_crystal": 14}, "6 THz": {"by_the_defects": 82, "by_their_mass_alone": 82, "by_their_bonds_alone": 84, "in_the_pure_crystal": 32}, "8 THz": {"by_the_defects": 150, "by_their_mass_alone": 57, "by_their_bonds_alone": 150, "in_the_pure_crystal": 65}, "12 THz": {"by_the_defects": 150, "by_their_mass_alone": 77, "by_their_bonds_alone": 150, "in_the_pure_crystal": 150}}}, "lowest_resonance": {"frequency_THz": 1.2}, "the_guest's_neighbours": [{"to": "1 N"}, {"to": "3 N", "distance_Å": 2.25, "stretching_constant_eV_per_Å2": 4.7}], "Al's_neighbours_in_the_pure_crystal": [{"to": "3 N", "distance_Å": 1.89, "stretching_constant_eV_per_Å2": 8.8}, {"to": "1 N", "distance_Å": 1.9, "stretching_constant_eV_per_Å2": 7.9}], "principal_stiffnesses_against_moving_that_atom_alone_eV_per_Å2": {"Au": [4.2, 4.2, 8.2], "Al in the pure crystal": [20.6, 22.8, 22.8]}}, "PBEsol": {"mean_conductivity_at_300_K_without_free_carriers_W_per_m_K": {"pure": 308, "1e17 per cm³": 306, "1e18 per cm³": 295, "1e19 per cm³": 242, "1e20 per cm³": 106, "1e21 per cm³": 22.7}, "defects_per_cm3_that_lower_it_by": {"a tenth": 3.3e+18, "half": 4.7e+19}, "with_1e20_defects_per_cm3": {"fall_at_300_K_percent": 66, "added_thermal_resistivity_at_300_K_m_K_per_kW": 6.2, "conductivity_at_300_K_with_part_of_the_scattering_W_per_m_K": {"the change of mass alone": 108, "the change of the bonds alone": 126}, "other_conductivities_W_per_m_K": {"across c, at 300 K": {"pure": 314, "with_defects": 106}, "along c, at 300 K": {"pure": 297, "with_defects": 106}, "at 200 K": {"pure": 644, "with_defects": 126}, "at 400 K": {"pure": 201, "with_defects": 89.7}, "at 600 K": {"pure": 118, "with_defects": 67.7}, "with boundaries that limit free paths to 20 nm, at 300 K": {"pure": 35.5, "with_defects": 25.8}, "with boundaries that limit free paths to 100 nm, at 300 K": {"pure": 97.6, "with_defects": 51.7}, "with boundaries that limit free paths to 1000 nm, at 300 K": {"pure": 211, "with_defects": 82.2}}, "below_which_half_of_the_heat_is_carried_by_relaxation_times_at_300_K": {"frequency_THz": {"pure": 5.2}, "free_path_nm": {"pure": 260}}, "mean_scattering_rates_of_phonons_at_300_K_per_ns": {"2 THz": {"by_the_defects": 320, "by_their_mass_alone": 11, "in_the_pure_crystal": 3.7}, "3 THz": {"by_the_defects": 18, "by_their_mass_alone": 280, "by_their_bonds_alone": 15, "in_the_pure_crystal": 7.8}, "4 THz": {"by_the_defects": 23, "by_their_mass_alone": 370, "by_their_bonds_alone": 25, "in_the_pure_crystal": 15}, "6 THz": {"by_the_defects": 120, "by_their_mass_alone": 69, "by_their_bonds_alone": 110, "in_the_pure_crystal": 36}, "8 THz": {"by_the_defects": 160, "by_their_mass_alone": 65, "by_their_bonds_alone": 150, "in_the_pure_crystal": 70}, "12 THz": {"by_the_defects": 160, "by_their_mass_alone": 73, "by_their_bonds_alone": 150, "in_the_pure_crystal": 180}}}, "lowest_resonance": {"frequency_THz": 1.0}, "the_guest's_neighbours": [{"to": "1 N"}, {"to": "3 N", "distance_Å": 2.25, "stretching_constant_eV_per_Å2": 4.3}], "Al's_neighbours_in_the_pure_crystal": [{"to": "3 N", "distance_Å": 1.89, "stretching_constant_eV_per_Å2": 8.8}, {"to": "1 N", "distance_Å": 1.9, "stretching_constant_eV_per_Å2": 7.9}], "principal_stiffnesses_against_moving_that_atom_alone_eV_per_Å2": {"Au": [3.7, 3.7, 8.2], "Al in the pure crystal": [19.6, 21.8, 21.8]}}}, "structure": {"host": {"cell_in_Å": {"r²SCAN": {"a": 3.105, "c": 4.976}, "HSE06": {"a": 3.104, "c": 4.975}, "PBEsol": {"a": 3.113, "c": 4.982}}, "sites_in_r²SCAN": [["Al", "2b", 0.3333, 0.6667, 0.0017], ["N", "2b", 0.3333, 0.6667, 0.3833]], "starting_structure": "a measured one from the Crystallography Open Database"}, "the_guest's_place_in_r²SCAN_as_fractions_of_the_cell": [0.333, 0.667, 0.047], "nearby_atoms_in_r²SCAN_in_Å_from_the_guest_with_x_along_a_and_y_in_the_plane_of_a_and_b": [["Au", 0.0, 0.0, 0.0], ["N", 0.0, 0.0, 2.21], ["N", 1.79, -1.04, -0.94], ["N", 0.0, 2.07, -0.94], ["N", -1.79, -1.04, -0.94], ["Al", 1.57, -0.91, 2.31], ["Al", 0.0, 1.82, 2.31], ["Al", -1.57, -0.91, 2.31], ["Al", -1.54, 2.68, -0.22], ["Al", 1.55, -2.68, -0.22], ["Al", 3.1, -0.01, -0.22], ["Al", 1.54, 2.68, -0.22], ["Al", -3.1, -0.01, -0.22], ["Al", -1.55, -2.68, -0.22], ["Al", 1.56, -0.9, -2.73], ["Al", 0.0, 1.8, -2.73], ["Al", -1.56, -0.9, -2.73], ["N", 0.0, 0.0, -3.34]]}, "notes": {"on all the methods": ["These values are for this defect alone, spread at random, with no clusters or precipitates. The higher concentrations may be far more than the crystal can dissolve.", "A charged defect comes with free carriers or with other defects that balance its charge, and their own scattering is left out, as is any heat that carriers conduct. For a shallow dopant, the free carriers can scatter more than the dopant does.", "The charge's pull on the ions is included only within the supercell. In 16 tests in r²SCAN, carrying it on to 11 Å by Coulomb's law typically raised the added resistivity by about 10% (from −4 to +21%), so it's probably a little low here, unless other charges screen that pull. The rates at the lowest frequencies typically rose by half, and at most nearly threefold, while some others fell. In 56 more tests it moved the lowest resonance by over 10% in about a tenth, and at most by a factor of two.", "Spin–orbit coupling is left out.", "In r²SCAN, the added resistivity at 1e20 per cm³ changes by 1.5% without the finest mesh of wavevectors, by relaxation times, and by 3.6% if the second neighbours' own force constants come from the strain alone.", "In the small supercell, one k-point leaves a force of up to 0.13 eV/Å in r²SCAN on the structure that was relaxed with several. So the defect feels its periodic images strongly there, and the other methods' differences from r²SCAN are less sure.", "The pure crystal's own force constants and scattering rates were calculated once beforehand, in 203 core-hours, which the runs below leave out.", "VASP prints its BRMIX warning once in a charged cell's first, rough run, since that starts from neutral atoms' density. That one is harmless."], "on r²SCAN": ["The guest is held so loosely that it would move by 0.19 Å (root mean square) along its softest direction at 300 K, against 0.05 Å in the pure crystal. Harmonic force constants describe that poorly, so these values are rough.", "Left free, it lost some of the symmetry of r²SCAN's structure in the small supercell, but gained under 1 meV by that. The single k-point lacks that symmetry too and is the likely cause, so it was relaxed again with the symmetry held, and that is the structure used."], "on PBEsol": ["The guest is held so loosely that it would move by 0.17 Å (root mean square) along its softest direction at 300 K, against 0.06 Å in the pure crystal. Harmonic force constants describe that poorly, so these values are rough."]}, "run_times": ["r²SCAN relaxation in VASP, 3 runs (72 to 192 atoms): 580 to 1,144 s each on 32 vCPUs (AMD EPYC, Intel Xeon).", "r²SCAN relaxation in VASP (72 atoms): 64 s on 16 vCPUs (AMD EPYC).", "r²SCAN force constants in VASP (72 atoms): 1,517 s on 16 vCPUs (AMD EPYC).", "the change in the force constants, and the supercell's stability, 5 runs: 1 to 2 s each on 4 vCPUs (AMD EPYC, Intel Xeon).", "r²SCAN force constants in VASP, 3 runs (192 atoms): 840 to 1,954 s each on 32 vCPUs (AMD EPYC, Intel Xeon).", "the T-matrix, and the Boltzmann equation in phono3py, 3 runs: 202 to 363 s each on 16 vCPUs (AMD EPYC, Intel Xeon).", "the scattering's phase shifts, for any resonances, 3 runs: 72 to 82 s each on 16 vCPUs (AMD EPYC).", "HSE06 relaxation in VASP (72 atoms): 518 s on 16 vCPUs (AMD EPYC).", "HSE06 force constants in VASP (72 atoms): 2,312 s on 16 vCPUs (AMD EPYC).", "PBEsol relaxation in VASP (72 atoms): 93 s on 16 vCPUs (AMD EPYC).", "PBEsol force constants in VASP (72 atoms): 351 s on 16 vCPUs (AMD EPYC)."]}